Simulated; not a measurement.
{"material": "amorphous Ti₆₅Bi₂₀Pb₁₅ oxide", "nominal_atomic_percent": {"Bi": 7.27, "O": 63.64, "Pb": 5.45, "Ti": 23.64}, "how_its_cells_were_made": "The learned potential PET-MAD-S 1.6 cooled 6 melts of about 101 atoms (starting temperature 2900 to 3600 K) at 63 to 80 K/ps, with its pressure corrected to DFT's, to 45% of their starting temperature, and then to 300 K in a few ps. VASP, in r²SCAN+rVV10 without spin, then relaxed each glass's atoms and volume at 0 K. Springs kept the hot anions from pairing. So fast a quench leaves more disorder than a real glass has, and the composition may really crystallise or unmix.", "cell": "Number 2 of 6. One cell's values scatter about the glass's.", "atoms_in_the_cell": {"Bi": 6, "O": 63, "Pb": 6, "Ti": 24}, "structure": {"method": "A learned potential's quench, last relaxed in r²SCAN+rVV10 by our DFT code.", "cubic_cell_side_angstrom": 11.102, "positions_angstrom": {"Bi": [[4.22, 9.02, 0.4], [6.79, 8.58, 5.78], [10.39, 2.27, 9.61], [3.9, 6.47, 8.2], [7.63, 1.53, 3.93], [7.25, 11.05, 10.86]], "O": [[8.39, 6.67, 9.81], [0.67, 10.71, 3.94], [0.05, 2.52, 0.59], [6.85, 1.75, 1.83], [2.1, 8.61, 2.31], [3.18, 10.99, 3.64], [8.11, 3.04, 10.77], [5.03, 10.52, 10.19], [10.34, 8.5, 2.73], [7.04, 4.31, 8.76], [6.05, 1.69, 9.29], [0.25, 2.19, 4.3], [4.26, 4.55, 2.69], [9.21, 9.99, 0.0], [1.47, 6.27, 0.65], [2.03, 5.49, 9.16], [9.13, 3.73, 5.6], [8.19, 7.71, 7.55], [3.0, 2.71, 4.23], [10.47, 6.72, 6.13], [8.64, 6.37, 3.83], [1.71, 1.45, 2.41], [6.58, 5.0, 5.98], [10.98, 7.38, 8.85], [10.73, 1.82, 7.24], [9.78, 3.42, 2.48], [9.46, 0.69, 2.69], [9.28, 4.87, 8.03], [7.22, 10.43, 6.62], [0.81, 10.31, 6.87], [5.33, 10.01, 1.89], [2.31, 1.28, 6.23], [0.08, 0.18, 9.44], [0.74, 6.85, 3.97], [10.44, 5.96, 1.8], [4.94, 9.28, 4.86], [7.2, 10.5, 3.77], [5.54, 3.83, 0.26], [8.08, 5.2, 0.87], [4.21, 4.16, 8.6], [3.75, 2.21, 10.08], [4.93, 0.54, 7.41], [3.0, 5.58, 4.98], [7.15, 2.31, 6.73], [7.22, 4.16, 2.97], [2.66, 11.06, 8.63], [0.37, 8.39, 0.16], [2.23, 3.88, 0.25], [1.23, 4.27, 2.63], [2.09, 7.34, 6.75], [10.4, 4.67, 10.47], [5.63, 8.18, 7.6], [1.32, 2.6, 8.92], [5.51, 6.56, 9.69], [5.43, 1.26, 4.34], [2.83, 10.59, 0.67], [2.79, 7.97, 9.53], [9.46, 0.37, 5.31], [0.27, 10.99, 1.32], [6.91, 8.87, 10.4], [8.11, 0.33, 8.92], [9.37, 8.93, 5.08], [0.82, 4.4, 6.11]], "Pb": [[3.08, 9.5, 6.55], [5.89, 5.72, 3.87], [3.76, 2.33, 1.41], [8.55, 7.86, 0.78], [9.58, 10.11, 7.29], [4.51, 2.51, 6.0]], "Ti": [[10.77, 3.03, 5.85], [9.95, 10.46, 3.98], [0.7, 7.51, 2.0], [7.78, 4.09, 6.87], [1.21, 0.68, 7.7], [8.62, 4.82, 10.09], [10.02, 7.41, 4.35], [1.31, 7.05, 9.99], [1.91, 1.17, 4.4], [1.32, 6.18, 5.67], [7.08, 3.4, 1.16], [0.53, 4.53, 0.98], [6.78, 7.64, 9.06], [9.68, 6.66, 7.84], [2.55, 3.7, 9.6], [4.23, 0.66, 9.17], [5.63, 3.46, 9.57], [1.95, 10.5, 2.25], [6.82, 0.78, 7.65], [8.97, 4.99, 2.55], [10.93, 1.79, 2.28], [5.32, 10.58, 3.64], [2.77, 4.41, 3.62], [10.97, 10.15, 10.91]]}}, "density": {"method": "The volume that VASP's r²SCAN+rVV10 gave after the learned potential's quench.", "known_error": "It was 4% from the measured density (root mean square) in 45 oxide glasses and dense films.", "g_per_cm3": 5.65}, "thermal_conductivity": {"method": "Calculated by the harmonic theory of Allen and Feldman, in r²SCAN+rVV10 without spin, by our plane-wave PAW DFT code. That relaxed the cell's atoms again at its volume, to 0.003 eV/Å, and found its force constants by perturbation theory, at 500 eV and Γ. They were interpolated to 4×4×4 wavevectors, with the long-ranged forces of the Born charges. A mode's diffusivity sums its couplings to the others by the heat flux, and we gave that sum's delta function a Gaussian's standard deviation of 1.1 meV, which is four spacings of the lower half of the modes. The modes have Bose–Einstein statistics, and the structure is frozen at every temperature. Anharmonicity, the long free paths of sound waves, any electrons' heat and a film's interfaces are left out.", "known_error": "It usually reads low, and it failed its check on films. For about 55 bulk oxide glasses at room temperature, it gave a median 0.8 of the measured value, and 0.65 to 1.1 for eight in ten. About a quarter of those were measured as diffusivities, which we multiplied by our own heat capacities. For 19 oxide and nitride films the median was 0.8 too, but that range was 0.5 to 1.6, and it predicted the changes between one laboratory's films no better than assuming none. In–Zn and In–Ga–Zn oxides read 0.45 to 0.75, and no oxide of Hf or Zr could be checked. Other temperatures are nearly unchecked, and the cold values can be much lower still, as Si₃N₄'s was at 100 K.", "cautions": ["Some of these results are doubtful; see the notes after them."], "at_300_k_w_per_m_k": 0.748, "along_x_y_and_z_at_300_k_w_per_m_k": [0.763, 0.736, 0.746], "by_temperature_w_per_m_k": {"100 K": 0.353, "150 K": 0.5, "200 K": 0.61, "250 K": 0.69, "300 K": 0.748, "400 K": 0.823, "500 K": 0.865, "600 K": 0.891}, "notes_on_the_results": {"cautions": ["In this cell, some interpolated modes away from Γ are imaginary, and are left out."]}}, "dielectric_response": {"method": "Perturbation theory in r²SCAN+rVV10 by our DFT code, on a shifted 2×2×2 mesh, with the ions' part from the harmonic modes at Γ. One soft mode can dominate that part in a cell.", "known_error": "These weren't themselves checked against measurements. In 356 oxide cells both constants were a median 2% above those of a method in VASP, whose static constant erred by about 25% against measured oxides. That one was 1.6 to 1.8 times too high for five of nine films with much La or Zr, and only 0.4 to 0.6 of the four highest measured constants, those of Nb₂O₅, SrTa₂O₆, LaLuO₃ and a bismuth borate.", "electronic_dielectric_constant": 5.14, "static_dielectric_constant": 30.0, "mean_born_charges_e": {"Bi": 4.55, "O": -2.61, "Pb": 3.41, "Ti": 4.85}}, "run_times": ["r²SCAN+rVV10 relaxation, perturbation theory with a field and Allen–Feldman sums in our DFT code (99 atoms): 590 s on 16 vCPUs (AMD EPYC)."]}